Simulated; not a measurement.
{"material": "amorphous Tb₀.₆Sc₀.₄O₁.₅ on 4H-SiC", "family": "amorphous insulators on GaN and silicon carbide", "design": {"channel": "4H-SiC", "host": "Tb", "guest": "Sc", "share": 0.4, "nitrogen": 0}, "what": "one cell of amorphous Tb₀.₆Sc₀.₄O₁.₅", "formula": "Sc16Tb24O60", "method": "Quenched from the melt with the learned potential PET-MAD, which also gave the vibrations, and relaxed with its cell in r²SCAN (our DFT code). The gap with vibrations is from one snapshot, so its difference from the gap at rest is noisy. A gap is at Γ. It passes over one filled level for every 20 anions, and up to as many empty ones that are spread over fewer than ten atoms. The optical permittivity is from r²SCAN in VASP.", "check_against_measurements": {"summary": "Barriers for holes were compared with 18 photoemission values from three groups, mostly of simple oxides on GaN. A change of insulator within one group's values was 0.63 eV off, against 1.03 eV for predicting no change, but among the metal oxides alone it was hardly better than predicting no change. Barriers for electrons failed the same check (1.6 eV off, no better than no change), and oxynitrides, the interface's own dipole and the other properties are unchecked.", "properties": {"barrier for holes": {"bar": "missed, with an error in a change of 0.63 eV, where 0.5 was allowed and predicting no change gives 1.03", "least_change_taken_as_resolved": "0.65 eV"}}, "failed": {"barrier for electrons": "an error in a change of 1.63 eV, against a bar of 0.50 and 1.60 for predicting no change"}}, "known_limit": "Against 12 measured cases on GaN and SiC, ten of this method's conduction edges were within about 0.8 eV, as often high as low. MgO's was about 3 eV too low, and that of an oxide of Al and Ti 1.5 eV too high. So a change in the barrier for electrons between insulators was no better than predicting none. Where our DFT code holds a lanthanide's 4f shell in the core, it uses pslibrary's PAW files with an added f projector. That projector was set by agreement with VASP, so a repeat in VASP isn't wholly independent.", "caveats": ["The learned potential treated Tb as Y. DFT has Tb with its 4f shell in the core, so the edges leave out any 4f levels.", "By our own rule, a cell is partly crystallised if its cations' strongest Bragg peak is over half a perfect crystal's. Glassy ones have 0.15 to 0.4 of it, and some lie between.", "The hybrid's gaps of these glasses can miss those of real films by about 2 eV either way. Silica's is 9.9 eV against a measured 8.9 (Afanas'ev and Stesmans, 2000), and MgO's barriers on GaN are 2.3 eV for holes and 0.1 for electrons, against a measured 1.2 and 2.8 (Supardan and colleagues, 2019)."], "quench_ps": 14.1, "partly_crystallised": false, "density_g_cm3": 6.262, "optical_permittivity_zz": 3.885, "gap_ev": {"r2scan": 4.247, "hse06": 5.241, "dielectric_dependent_pbe0": 6.045, "dielectric_dependent_pbe0_with_vibrations": 5.789}, "cations": {"Sc": {"anions_around": 5.562, "median_bond_angstrom": 2.091}, "Tb": {"anions_around": 6.375, "median_bond_angstrom": 2.304}}, "largest_force_left_ev_angstrom": 0.034, "structure_from_learned_potential": {"lattice_angstrom": [[11.302, 0.0, 0.0], [0.0, 11.302, 0.0], [0.0, 0.0, 11.302]], "sites_fractional": [["O", 0.016, 0.6126, 0.6938], ["Sc", 0.7338, 0.1062, 0.6838], ["Tb", 0.072, 0.9723, 0.3633], ["O", 0.2945, 0.6305, 0.5737], ["Sc", 0.2128, 0.7214, 0.4046], ["O", 0.4149, 0.9873, 0.6383], ["Tb", 0.7927, 0.8918, 0.8811], ["Sc", 0.9409, 0.5468, 0.5509], ["O", 0.2821, 0.387, 0.6665], ["Tb", 0.7475, 0.7634, 0.2816], ["Tb", 0.5071, 0.833, 0.7456], ["O", 0.2966, 0.1948, 0.9472], ["O", 0.8057, 0.2424, 0.0461], ["O", 0.6285, 0.7799, 0.8826], ["O", 0.083, 0.6021, 0.4432], ["Tb", 0.6986, 0.339, 0.1851], ["O", 0.4238, 0.9332, 0.9001], ["O", 0.3245, 0.5643, 0.3495], ["Tb", 0.1984, 0.3174, 0.8256], ["O", 0.1894, 0.9293, 0.0429], ["O", 0.357, 0.7378, 0.0695], ["Sc", 0.4526, 0.6434, 0.4676], ["O", 0.0767, 0.4423, 0.9184], ["O", 0.03, 0.1289, 0.2396], ["O", 0.2385, 0.0202, 0.264], ["O", 0.3377, 0.444, 0.8906], ["O", 0.4576, 0.962, 0.1538], ["O", 0.8877, 0.0069, 0.7516], ["O", 0.6221, 0.7334, 0.1174], ["Tb", 0.9822, 0.5641, 0.2729], ["Tb", 0.4325, 0.3266, 0.0251], ["Tb", 0.4167, 0.5243, 0.7315], ["O", 0.3187, 0.3214, 0.4188], ["O", 0.1856, 0.9062, 0.7722], ["O", 0.7571, 0.1541, 0.273], ["O", 0.941, 0.9412, 0.9942], ["Tb", 0.2295, 0.5666, 0.9998], ["O", 0.0999, 0.6035, 0.1282], ["Sc", 0.5761, 0.0731, 0.2211], ["Tb", 0.0486, 0.041, 0.8506], ["O", 0.3554, 0.71, 0.7955], ["O", 0.5147, 0.4917, 0.5492], ["O", 0.1372, 0.8064, 0.2681], ["Tb", 0.6967, 0.503, 0.4399], ["Sc", 0.6645, 0.162, 0.9452], ["O", 0.5986, 0.3631, 0.3476], ["Tb", 0.2113, 0.4592, 0.5062], ["Tb", 0.0527, 0.2014, 0.6003], ["Sc", 0.9186, 0.3061, 0.9152], ["O", 0.7753, 0.2367, 0.8169], ["Tb", 0.1717, 0.7275, 0.6928], ["Tb", 0.6942, 0.6026, 0.9538], ["O", 0.8416, 0.4194, 0.2965], ["Sc", 0.2716, 0.4088, 0.2599], ["O", 0.8794, 0.6931, 0.1708], ["O", 0.5917, 0.6393, 0.3471], ["Tb", 0.4832, 0.6118, 0.1841], ["Tb", 0.0236, 0.7772, 0.0757], ["O", 0.1604, 0.8509, 0.5268], ["O", 0.8882, 0.9255, 0.3029], ["O", 0.6462, 0.9341, 0.3195], ["O", 0.3779, 0.8013, 0.3607], ["Tb", 0.5053, 0.297, 0.4914], ["Sc", 0.3063, 0.1549, 0.3523], ["O", 0.3091, 0.246, 0.1923], ["O", 0.9247, 0.1248, 0.479], ["Sc", 0.2408, 0.9913, 0.6168], ["O", 0.0287, 0.1685, 0.9975], ["Tb", 0.5175, 0.9302, 0.4656], ["Sc", 0.9725, 0.5803, 0.8614], ["Tb", 0.1869, 0.1233, 0.1007], ["Sc", 0.7039, 0.3882, 0.7381], ["Sc", 0.5498, 0.871, 0.0319], ["Sc", 0.2767, 0.833, 0.9223], ["O", 0.5309, 0.7658, 0.5696], ["O", 0.7932, 0.4663, 0.6053], ["O", 0.4754, 0.1146, 0.3822], ["O", 0.1277, 0.7067, 0.9032], ["Sc", 0.7846, 0.0335, 0.4012], ["O", 0.5996, 0.4794, 0.0859], ["O", 0.0153, 0.2413, 0.7788], ["Tb", 0.4123, 0.1048, 0.8113], ["O", 0.5702, 0.2095, 0.1058], ["O", 0.8422, 0.6342, 0.4202], ["O", 0.8678, 0.7106, 0.9199], ["O", 0.6363, 0.2556, 0.6258], ["Sc", 0.3065, 0.8696, 0.1984], ["O", 0.1815, 0.1002, 0.4821], ["O", 0.6337, 0.0265, 0.8049], ["O", 0.8313, 0.4665, 0.8787], ["O", 0.5264, 0.2436, 0.8725], ["Tb", 0.8806, 0.0764, 0.1237], ["O", 0.1016, 0.3958, 0.2898], ["O", 0.3529, 0.4786, 0.123], ["Tb", 0.9602, 0.2769, 0.3452], ["O", 0.2118, 0.1329, 0.7227], ["O", 0.6924, 0.9954, 0.0426], ["O", 0.0276, 0.3729, 0.523], ["O", 0.684, 0.0054, 0.5455], ["O", 0.5956, 0.5134, 0.8068]]}, "structure_after_r2scan": {"lattice_angstrom": [[11.209, -0.149, -0.028], [-0.149, 11.253, 0.053], [-0.028, 0.053, 11.551]], "sites_fractional": [["O", 0.0105, 0.6104, 0.6953], ["Sc", 0.7283, 0.1054, 0.6893], ["Tb", 0.0728, 0.9722, 0.3642], ["O", 0.2991, 0.6315, 0.5728], ["Sc", 0.2183, 0.726, 0.4114], ["O", 0.4171, 0.9889, 0.6379], ["Tb", 0.7848, 0.8926, 0.8883], ["Sc", 0.9413, 0.5441, 0.5522], ["O", 0.2694, 0.3869, 0.666], ["Tb", 0.7479, 0.7662, 0.2823], ["Tb", 0.5048, 0.8345, 0.7468], ["O", 0.3017, 0.1904, 0.9458], ["O", 0.8098, 0.2453, 0.0459], ["O", 0.6191, 0.7757, 0.8879], ["O", 0.0861, 0.6054, 0.4521], ["Tb", 0.7034, 0.3419, 0.1866], ["O", 0.4196, 0.9349, 0.8984], ["O", 0.3276, 0.5641, 0.3495], ["Tb", 0.1977, 0.3121, 0.8284], ["O", 0.188, 0.9197, 0.0467], ["O", 0.3627, 0.7414, 0.0666], ["Sc", 0.457, 0.6428, 0.4681], ["O", 0.0732, 0.4402, 0.9123], ["O", 0.0384, 0.1333, 0.236], ["O", 0.2384, 0.0151, 0.2622], ["O", 0.3383, 0.4421, 0.8889], ["O", 0.4541, 0.9614, 0.153], ["O", 0.8769, 0.0027, 0.7546], ["O", 0.6221, 0.7366, 0.1203], ["Tb", 0.9898, 0.5752, 0.2782], ["Tb", 0.4346, 0.3282, 0.0274], ["Tb", 0.4131, 0.5244, 0.7284], ["O", 0.3199, 0.319, 0.4154], ["O", 0.1823, 0.906, 0.7712], ["O", 0.7695, 0.1615, 0.2746], ["O", 0.9394, 0.9458, 0.9933], ["Tb", 0.228, 0.5651, 0.9948], ["O", 0.0951, 0.6015, 0.1197], ["Sc", 0.5744, 0.0705, 0.2209], ["Tb", 0.0437, 0.0419, 0.8445], ["O", 0.3496, 0.7082, 0.7958], ["O", 0.5119, 0.4878, 0.5458], ["O", 0.1355, 0.7977, 0.2752], ["Tb", 0.699, 0.5022, 0.4397], ["Sc", 0.6666, 0.1633, 0.9515], ["O", 0.6044, 0.3558, 0.3498], ["Tb", 0.2137, 0.46, 0.5001], ["Tb", 0.0637, 0.206, 0.596], ["Sc", 0.9202, 0.3048, 0.9108], ["O", 0.7751, 0.2335, 0.8188], ["Tb", 0.1709, 0.7257, 0.6899], ["Tb", 0.6894, 0.5995, 0.9539], ["O", 0.8462, 0.4262, 0.299], ["Sc", 0.2748, 0.4081, 0.2597], ["O", 0.8779, 0.6945, 0.1733], ["O", 0.5932, 0.639, 0.3483], ["Tb", 0.4817, 0.6136, 0.1874], ["Tb", 0.0173, 0.7741, 0.0662], ["O", 0.1653, 0.8518, 0.5287], ["O", 0.8874, 0.9307, 0.2981], ["O", 0.6469, 0.938, 0.3217], ["O", 0.382, 0.8016, 0.3597], ["Tb", 0.5049, 0.2916, 0.4922], ["Sc", 0.3072, 0.1534, 0.3468], ["O", 0.3106, 0.2461, 0.1898], ["O", 0.9388, 0.1194, 0.4726], ["Sc", 0.2427, 0.9933, 0.6181], ["O", 0.034, 0.1715, 0.9913], ["Tb", 0.518, 0.9324, 0.4675], ["Sc", 0.9692, 0.5806, 0.86], ["Tb", 0.1909, 0.1175, 0.0965], ["Sc", 0.6997, 0.3864, 0.7428], ["Sc", 0.5388, 0.8654, 0.033], ["Sc", 0.2713, 0.834, 0.9197], ["O", 0.5313, 0.7664, 0.5725], ["O", 0.7892, 0.4623, 0.6065], ["O", 0.4758, 0.1135, 0.3771], ["O", 0.1229, 0.7054, 0.9], ["Sc", 0.7882, 0.0372, 0.3999], ["O", 0.5966, 0.4792, 0.0897], ["O", 0.012, 0.2349, 0.7721], ["Tb", 0.42, 0.1089, 0.8086], ["O", 0.5733, 0.2089, 0.1087], ["O", 0.8456, 0.638, 0.4227], ["O", 0.866, 0.7104, 0.9239], ["O", 0.6216, 0.2512, 0.6398], ["Sc", 0.3019, 0.8644, 0.1978], ["O", 0.1907, 0.099, 0.481], ["O", 0.6255, 0.0241, 0.8062], ["O", 0.8263, 0.4645, 0.8783], ["O", 0.5341, 0.2501, 0.8793], ["Tb", 0.8847, 0.0787, 0.1247], ["O", 0.1063, 0.4048, 0.2967], ["O", 0.349, 0.4804, 0.1211], ["Tb", 0.962, 0.2783, 0.3432], ["O", 0.2163, 0.1339, 0.7217], ["O", 0.6887, 0.996, 0.0424], ["O", 0.0244, 0.3745, 0.5186], ["O", 0.6863, 0.0158, 0.5427], ["O", 0.5933, 0.5139, 0.8049]]}, "run_times": ["r²SCAN and HSE06 on the channel's crystal in our DFT code (8 atoms): 8 s on 16 vCPUs (Intel Xeon).", "melt, quench and vibrations of the glass with PET-MAD, 6 runs (100 atoms): 1,841 to 5,750 s each on 4 vCPUs (AMD EPYC).", "r²SCAN relaxation of the glass in our DFT code, 6 runs (100 atoms): 122 to 673 s each on 16 vCPUs (AMD EPYC, Intel Xeon).", "levels of the glass in our DFT code, once with HSE06 and twice with dielectric-dependent PBE0, 6 runs (100 atoms): 209 to 408 s each on 16 vCPUs (AMD EPYC, Intel Xeon).", "melt and quench of the insulator on the channel with PET-MAD, 10 runs (275 atoms): 703 to 1,773 s each on 16 vCPUs (AMD EPYC, Intel Xeon).", "r²SCAN relaxation of the stack in our DFT code, 10 runs (371 atoms): 225 to 680 s each on 16 vCPUs (AMD EPYC, Intel Xeon)."]}